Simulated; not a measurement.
{"property": "binding energies and charge levels of a defect pair", "host": "β-Ga₂O₃", "formula": "Ga2O3", "space_group": "C2/m", "defect": "Si on a site of Ga next to an interstitial H", "symbol": "Si_Ga–H_i", "method": "The defects' values and the gaps are calculated by DFT, and not measured. The main ones are the hybrid HSE06's, with PBE0's and r²SCAN's beside them where those were obtained. The program is the DFT code, a plane-wave PAW code, at 420 eV, with one mean-value k-point in each supercell. In every functional the cell is held at r²SCAN's lattice, and the host's sites and the distances between them are r²SCAN's. At each charge r²SCAN relaxed many starts in the small cell (sites, bonds made or broken, spins and random moves), and the best of those in the main cell. HSE06 then relaxed the best few at the charges that might be stable, with further starts where a carrier might settle on one atom. PBE0, whose gap is wider, relaxed HSE06's lowest states again. Charged cells have Kumagai and Oba's correction (Phys. Rev. B 89, 195205), by our own code, with the static permittivity. Band edges are the perfect crystal's in the same functional, a hybrid's from a coarse mesh plus r²SCAN's change to a fine one, and they aren't shifted to the measured gap. As a check of the size, r²SCAN's lowest structures were relaxed again in the large cell. There is no spin–orbit coupling, dispersion term or vibrational energy. Each run's spin is collinear and fixed. Open shells with no net spin were tried only on dangling bonds in a covalent crystal, or where some moments had turned over by themselves. Holes on separate anions were mostly tried only with parallel spins, so their net spin is undecided.", "known_error": "Against 60 measured levels of pairs, most of them in Si and none a deep one in an oxide, this method's HSE06 missed by 0.09 eV on average and by at most 0.42, so close levels or spins may be in the wrong order, and 14 of the 60 came out metastable or at or beyond a band's edge. Against 18 measured binding energies HSE06 missed by 0.21 eV on average and by at most 0.74, nearly always binding too strongly. Other functionals' values weren't checked against measurements. Levels in wide-gap oxides and nitrides are probably less sure, since they move with the share of exact exchange. The large cell moved about 95% of r²SCAN's levels and bindings by 0.09 eV or less, though it tends to move a layered host's further. Searching 61 defects again, with three times the random moves, found a lower state in HSE06 for 5 of them, by 0.2 to 0.5 eV, and at 7 of 183 stable charges.", "definitions": "The two parts are nearest neighbours of their kinds of site, and an interstitial lies beside its partner or on an atom beside it. A binding energy is the separate parts' energy less the pair's, so it's positive where they attract. At a fixed charge the parts share it in the cheapest way that their counted states allow, which may leave a hole (h⁺) or an electron (e⁻) to the crystal. At a given Fermi level each has its own stable charge, and electrons come and go at that level. A neutral defect is the lowest of its neutral state and its charged ones with their carriers given to the crystal, at the band's edge or self-trapped. Each charge has the lowest sites, shape and spin that were found for it, so a level may join states on unlike sites. Levels are thermodynamic. Stable charges, structures and unlabelled values are HSE06's. A level at or just beyond an edge is of a localised state, and may lie inside the real gap, above all where HSE06's is too narrow. Another functional's values are for the same charges, from its own valence band, and may lie outside its own gap. They're left out where no such state was obtained in it, or its lowest isn't counted. A state isn't counted if a carrier has over 30% of its weight spread on the far half of the atoms, so shallow, hydrogen-like levels are missing, and such a donor or acceptor shows as charged across the gap. Nor is one in which the host breaks down at an extreme charge, by joining its anions with more holes than the parts bring or by further atoms leaving their sites, though most that have a milder charge's shape do count, as do most pairs with v_O at +2. Such states weren't searched in full. A state's energy is its cell's less the perfect cell's, with its electrons exchanged at the valence band's top and no reservoir for its atoms. Its nearest atoms are in Å from its middle. An atom's moment is the spin in its share of the cell, which can be a neighbour's dangling bond's. A small v is a vacancy.", "band_gap_eV": {"HSE06": 4.18, "PBE0": 4.9, "r2SCAN": 3.03}, "binding_energies": {"at_fixed_charge": [{"reaction": "Si_Ga(+1) + H_i(+1) → Si_Ga–H_i(+2)", "binding_eV": {"HSE06": -0.3, "PBE0": -0.3, "r2SCAN": -0.3, "r2SCAN_in_the_large_cell": -0.3}}, {"reaction": "Si_Ga(+1) + H_i(+1) + 2 e⁻ → Si_Ga–H_i(0)", "binding_eV": {"HSE06": 0.08}}], "by_fermi_level_in_HSE06": [{"fermi_level": "the host's own trapped hole's", "reaction": "Si_Ga(+1) + H_i(+1) → Si_Ga–H_i(+2)", "binding_eV": {"HSE06": -0.3}}, {"fermi_level": "mid-gap", "reaction": "Si_Ga(+1) + H_i(+1) → Si_Ga–H_i(+2)", "binding_eV": {"HSE06": -0.3}}, {"fermi_level": "the conduction band's bottom", "reaction": "Si_Ga(+1) + H_i(+1) + 2 e⁻ → Si_Ga–H_i(0)", "binding_eV": {"HSE06": 0.08}}], "between_neutral_defects_in_HSE06": {"binding_eV": {"HSE06": 0.08}, "with_their_carriers_in_the_crystal": ["Si_Ga(+1)", "H_i(+1)"]}}, "stable_charges_in_HSE06": [2, 0], "charge_transition_levels": [{"transition": "(+2/0)", "above_valence_band_eV": {"HSE06": 3.99, "PBE0": 4.38, "r2SCAN": 3.07, "r2SCAN_in_the_large_cell": 3.07}, "below_conduction_band_in_HSE06_eV": 0.19}], "parts_alone": {"Si_Ga": {"stable_charges_in_HSE06": [1], "charge_transition_levels": []}, "H_i": {"stable_charges_in_HSE06": [1], "charge_transition_levels": [], "levels_at_or_just_beyond_an_edge_in_HSE06": [{"transition": "(+1/-1)", "above_valence_band_eV": {"HSE06": 4.4, "PBE0": 4.79, "r2SCAN": 3.47, "r2SCAN_in_the_large_cell": 3.46}, "below_conduction_band_in_HSE06_eV": -0.21, "below_conduction_band_in_PBE0_eV": 0.12}]}}, "states": [{"method": "HSE06", "charge": 2, "stable_for_fermi_levels_eV": [0.0, 3.99], "net_spin_μB": 0, "structure": "One H lies between the sites, with 1 O at 0.97 Å. One Si lies on a 4-fold site of Ga, with 4 O at 1.64 to 1.66 Å. Those two atoms are 2.59 Å apart.", "energy_eV": {"HSE06": 3123.136}, "of_which_Kumagai_Oba_correction_eV": 0.543, "nearest_atoms": ["H -0.97 0.76 -0.40", "Si 0.97 -0.76 0.40", "O -1.92 0.76 -0.27", "O 1.83 -2.13 0.67", "O 0.51 -0.73 -1.18", "O 1.86 0.59 0.68", "O -0.30 -0.70 1.46", "O 0.47 2.21 -1.32", "Ga -2.52 0.75 -2.11", "Ga -2.31 -0.84 1.08", "Ga -2.32 2.35 1.11", "Ga 0.99 2.24 0.43", "O -0.40 2.23 1.68"], "next_state_found": {"method": "HSE06", "higher_by_eV": {"HSE06": 0.2}, "net_spin_μB": 0, "structure": "One H lies between the sites, with 1 O at 1.01 Å. One Si lies on a 4-fold site of Ga, with 4 O at 1.63 to 1.68 Å. Those two atoms are 2.50 Å apart."}}, {"method": "HSE06", "charge": 0, "stable_for_fermi_levels_eV": [3.99, 4.18], "net_spin_μB": 0, "structure": "One Si lies on a 4-fold site of Ga, with 1 H at 1.55 Å and 4 O at 1.70 to 1.75 Å. One H lies between the sites, with 1 Si at 1.55 Å, 1 Ga at 1.74 Å and 1 O at 2.10 Å. Those two atoms are 1.55 Å apart.", "energy_eV": {"HSE06": 3131.12}, "of_which_Kumagai_Oba_correction_eV": 0, "nearest_atoms": ["Si 0.46 0.62 0.13", "H -0.46 -0.62 -0.13", "O 1.63 -0.55 0.48", "O 0.20 0.86 -1.53", "O -0.71 0.90 1.38", "Ga 0.48 -2.06 0.15", "O 1.39 2.07 0.40", "O -2.54 -0.71 -0.37", "O 0.13 -2.26 -1.66", "O -0.83 -2.26 1.52"], "next_state_found": {"method": "HSE06", "higher_by_eV": {"HSE06": 0.25}, "net_spin_μB": 0, "structure": "One H lies between the sites, with 2 Ga at 1.68 to 1.69 Å. One Si lies on a 4-fold site of Ga, with 4 O at 1.64 to 1.66 Å. Those two atoms are 4.62 Å apart."}}], "search": {"charges_tried": [-2, -1, 0, 1, 2], "r2SCAN_relaxations_in_the_small_cell": 296, "r2SCAN_relaxations_in_the_main_cell": 16, "HSE06_relaxations": 5}, "host_crystal": {"lattice": "relaxed in r²SCAN", "primitive_cell_Å": ["0.0000 3.0389 0.0000", "-1.3883 0.0000 5.6397", "6.1273 -1.5195 0.0024"], "atoms_Å": ["Ga 0.7000 0.0000 1.6630", "Ga 4.0390 1.5195 3.9792", "Ga 3.9246 0.0000 1.0480", "Ga 0.8144 1.5195 4.5941", "O 1.1667 0.0000 3.4363", "O 3.5723 1.5195 2.2059", "O 2.0360 0.0000 0.3591", "O 2.7030 1.5195 5.2830", "O 5.0319 0.0000 4.2674", "O -0.2929 1.5195 1.3748"], "static_permittivity_in_r2SCAN_xx_yy_zz": [10.2, 10.4, 12.2], "supercells": {"small": {"atoms": 80, "nearest_image_Å": 9.5}, "main": {"atoms": 170, "nearest_image_Å": 12.6, "matrix": [[-2, -2, -1], [-4, 1, 0], [1, -1, -2]], "k_point": [0.23, -0.188, -0.083]}, "large": {"atoms": 340, "nearest_image_Å": 16.3}}}, "notes_on_the_results": {"notes_with_values_in_HSE06_unless_they_name_another_method": ["In HSE06 the host traps a hole by itself, 0.24 eV from the band's edge, so a further one that a defect holds no more than 0.05 eV deeper isn't counted."]}, "run_times": ["search of many r²SCAN relaxations, four at a time, in the small cell, 9 runs (80 to 81 atoms): 570 to 1,219 s each on 16 vCPUs (AMD EPYC).", "r²SCAN relaxation, in the main cell, 17 runs: 52 to 420 s each on 8 vCPUs (AMD EPYC, Intel Xeon).", "HSE06 band edges, in the primitive cell (10 atoms): 16 s on 32 vCPUs (AMD EPYC).", "r²SCAN band edges, in the primitive cell, 2 runs (10 atoms): 4 to 44 s each on 32 vCPUs (AMD EPYC).", "HSE06 relaxation, in the main cell, 6 runs: 7 to 21 s each on one H100.", "r²SCAN relaxation, in the large cell: 58 s on 32 vCPUs (AMD EPYC).", "r²SCAN relaxation, in the large cell, 2 runs: 7 s each on one H100.", "PBE0 relaxation, in the main cell, 3 runs: 6 to 7 s each on one H100.", "PBE0 band edges, in the primitive cell (10 atoms): 13 s on 32 vCPUs (AMD EPYC)."]}